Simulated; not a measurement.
{"formula": "K3NaZn2F8", "space_group": "P-3m1", "property": "band gap", "method": {"name": "HSE06, without phonons or spin–orbit coupling, but for the values that name the coupling", "program": "dft"}, "structure": {"cell": {"a": 5.879, "c": 7.525}, "sites": [["K", "1a", 0, 0, 0], ["K", "2d", "1/3", "2/3", 0.377], ["Na", "1b", 0, 0, 0.5], ["Zn", "2d", "1/3", "2/3", 0.8054], ["F", "2d", "1/3", "2/3", 0.0501], ["F", "6i", 0.1684, 0.8316, 0.6862]], "relaxed_in": "r²SCAN", "starting_structure": "a calculated one from the Alexandria database"}, "values": {"band_gap_eV": 7.09, "gap_type": "direct", "valence_top_at": "Γ", "conduction_bottom_at": "Γ", "least_direct_gap_eV": 7.09, "band_gap_with_spin_orbit_eV": 7.07}, "ground_state": {"method": "r²SCAN", "program": "dft", "energy_above_hull_meV_per_atom": 87, "band_gap_eV": 5.5, "magnetic_order": "none"}, "notes_on_the_results": {"notes": ["The gap with spin–orbit coupling is HSE06's, less the 0.02 eV that the coupling takes from the gap in r²SCAN on this structure."], "on_the_method": {"known_error": "In our tests on 19 halides to which it gave over 6 eV, HSE06 was 2 eV narrower than the measured gap on average."}}, "run_times": {"this_property": ["HSE06 single point with band energies (14 atoms, 36 k-points, bands at 4 k-points): 23 s on 16 vCPUs (Intel Xeon).", "r²SCAN+SOC single point with band energies (14 atoms, 48 k-points, with a search for the band edges over many further k-points): 10 s on 16 vCPUs (Intel Xeon).", "Together these used 8.8 vCPU-minutes.", "Of these, the runs added for a study of the band edges with spin–orbit coupling (methods run: r²SCAN+SOC) used 2.7 vCPU-minutes.", "A calculation may also rest on runs that weren't added for it."]}}